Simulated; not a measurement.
{"material": "amorphous SiO₂/largely crystalline HfO₂ with an oxide layer of 75% Sr and 25% Te", "family": "dipole layers between amorphous silica and largely crystalline hafnia", "design": {"dopant": "Te", "codopant": "Sr", "share": 75}, "added_cations_1e14_per_cm2": {"Sr": 5.44, "Te": 1.81}, "method": "Learned potentials made this structure. NEP89 quenched the two films, and PET-MAD relaxed them, and then, with every mass set to 25 u, melted the middle of the stack at 5000 K, held it at 3200 K for 4.5 ps, cooled it to 1400 K in 9 ps and then to 100 K, and relaxed it. r²SCAN at 500 eV (PAW, Γ point, dipole correction) then relaxed it for up to 12 steps, towards 0.12 eV/Å. Atoms tagged 0 stayed where the potentials put them, and those tagged 2 moved as one body. The undoped stacks' and crystalline oxides' values were calculated beforehand in the DFT code, with the same PAW files. A threshold shift is the vacuum step of a blank, which is the same stack with a layer of HfO₂, less this stack's.", "check_against_measurements": "This method missed its check: for six elements, differences between mean shifts were 0.32 V off, where 0.25 was allowed and predicting no change gives 0.44. That supports a large change's direction, and not its size. The other quantities are unchecked. Measured with Sr alone, in other stacks: the most negative of five caps of unknown dose (Kirsch et al., Applied Physics Letters, 2008), whose shifts were 0.25 to 0.6 V in size (Sivasubramani et al., VLSI Symposium 2007). No measured shift was compared for Te.", "limits": "There is no silicon channel, gate metal or fixed charge, and the layer was put at the interface by hand. The potentials have no explicit long-range electrostatics. PET-MAD's energies favour large dipoles more than r²SCAN's do, so it probably exaggerates differences between layers. The slab's free faces can set its gap. The melt's height is fixed by an assumed volume for each oxide, which the added thickness mostly repeats.", "note": "This is one small glass. Its step scatters from glass to glass by 0.6 to 1.2 V, depending on the layer, so only the mean of many is a prediction. A state's shares are as the DFT code divides it among the atoms, and another division would give other shares.", "zero_of_the_shifts": "The blank only adds HfO₂ to HfO₂, which should shift nothing, yet its vacuum step lies 0.26 ± 0.05 V from that of the stack with no layer, for an unknown cause. So the zero of these shifts is unsure by about that much, and those from the blank were mostly more negative than the measured ones.", "threshold_shift_of_all_cells_V": {"mean": -1.175, "standard_error": 0.09, "cells": 128, "mean_from_the_stack_with_no_layer": -0.911}, "r2SCAN": {"vacuum_step_hafnia_less_silica_eV": -0.849, "slab_gap_eV": 4.131, "highest_filled_state_shares": {"O": 0.79, "Si": 0.0, "Hf": 0.04, "Sr": 0.0, "Te": 0.17}, "lowest_empty_state_shares": {"O": 0.53, "Si": 0.02, "Hf": 0.19, "Sr": 0.25, "Te": 0.02}, "threshold_shift_V": -0.067, "largest_force_left_eV_per_angstrom": 0.057, "dopants": {"Sr": {"effective_coordination_number": 4.97, "oxygen_bond_angstrom": 2.546, "share_of_its_oxygens_on_Si": 0.56, "share_of_its_oxygens_on_Hf": 0.63}, "Te": {"effective_coordination_number": 3.61, "oxygen_bond_angstrom": 1.957, "share_of_its_oxygens_on_Si": 0.12, "share_of_its_oxygens_on_Hf": 0.75}}, "Si_O_Si_bridges": 40, "oxygens_on_one_Si": 16, "O_O_bonds": 0}, "structure_from_the_learned_potentials": {"cell_angstrom": [10.5, 10.5, 30.0], "elements": "O O O O O O O O O O Si O O Si O Si O Si Si Si O O Si O Si Si O O O O O O O O O Si Si Si Si O O O O Si Si Si Si O O O O O O Si O Si Si Si O Si Si O O O Si O O O O O O O O O Hf O O Hf O O O O Hf Hf O Hf Hf O O O O O O O Hf Hf Hf O O O Hf O O O O Hf O O O O O Hf Hf O O O O Hf O O O Hf Hf O O Hf Hf O O O Hf O Hf O O Hf Hf O Hf O Hf O O O Sr O O Sr Sr O Sr O O O O O Sr O Sr O Te Te", "tags": "111111010110011001101100110001111110100000001100101011010100010101000000212212122222111121121111122112211112221212222211212122112222211111212211111111111111111111", "positions_angstrom": [[0.36, 2.143, 14.186], [7.232, 6.377, 12.896], [9.644, 10.026, 11.181], [1.405, 0.588, 10.292], [9.919, 5.896, 11.249], [8.617, 2.414, 12.933], [4.453, 9.65, 7.037], [3.463, 8.141, 14.441], [8.537, 1.467, 6.588], [0.683, 7.022, 13.342], [3.286, 4.486, 11.523], [7.376, 3.233, 5.275], [0.946, 4.693, 7.277], [7.857, 1.484, 14.1], [5.741, 0.038, 10.801], [6.876, 3.673, 9.198], [5.668, 2.308, 6.8], [5.882, 10.23, 12.368], [1.579, 2.193, 10.593], [7.638, 4.477, 6.316], [7.6, 4.654, 10.306], [6.938, 2.14, 9.756], [7.037, 1.801, 6.06], [3.736, 7.984, 9.096], [0.728, 7.89, 17.072], [10.436, 10.318, 9.864], [4.227, 7.091, 6.689], [0.634, 2.072, 6.868], [2.06, 8.692, 7.17], [7.864, 7.267, 10.516], [7.864, 2.173, 18.897], [3.691, 5.474, 10.24], [6.825, 8.892, 12.492], [0.35, 2.655, 11.545], [8.828, 0.273, 14.632], [10.15, 5.696, 7.3], [0.416, 5.696, 12.503], [1.544, 3.213, 7.606], [5.978, 0.838, 9.447], [6.539, 0.26, 5.683], [0.088, 8.867, 9.002], [5.784, 6.479, 8.665], [7.687, 3.846, 7.814], [4.573, 2.698, 7.926], [6.787, 7.392, 11.777], [4.591, 6.754, 9.774], [0.469, 8.68, 7.42], [9.09, 5.178, 6.175], [5.287, 7.297, 11.139], [5.279, 3.87, 8.84], [1.505, 10.128, 13.803], [10.352, 9.984, 6.645], [2.954, 2.895, 11.194], [2.58, 2.757, 17.204], [9.738, 0.863, 8.775], [10.178, 2.901, 12.988], [5.798, 6.813, 7.058], [8.725, 5.922, 10.182], [4.536, 1.378, 8.882], [9.944, 0.983, 7.174], [3.575, 8.362, 7.507], [1.896, 5.144, 12.091], [6.461, 5.6, 6.229], [3.96, 2.015, 17.685], [6.073, 9.755, 6.9], [7.177, 2.572, 15.066], [9.519, 5.755, 8.794], [6.605, 8.215, 6.748], [3.15, 3.108, 7.265], [6.627, 10.364, 8.315], [1.504, 2.949, 9.194], [10.481, 7.232, 6.903], [4.679, 1.262, 22.908], [8.317, 10.128, 19.062], [1.177, 7.983, 24.297], [1.174, 9.237, 22.714], [2.858, 4.268, 16.69], [6.426, 5.399, 23.197], [8.179, 4.993, 18.928], [1.179, 6.512, 22.91], [6.425, 4.024, 24.667], [8.173, 9.239, 22.714], [9.926, 5.4, 23.197], [4.679, 2.732, 24.299], [1.941, 1.666, 16.214], [1.152, 9.089, 20.556], [6.42, 0.624, 19.106], [10.041, 6.776, 17.068], [8.176, 6.515, 22.907], [4.968, 4.79, 18.85], [2.874, 2.653, 20.875], [1.18, 3.986, 22.717], [6.303, 5.075, 21.052], [6.528, 10.302, 20.976], [0.465, 0.632, 15.441], [9.891, 0.96, 19.087], [1.34, 4.053, 20.416], [2.928, 1.584, 24.725], [2.926, 4.025, 24.676], [1.228, 5.496, 19.026], [9.919, 6.484, 19.15], [9.922, 1.585, 24.724], [2.928, 6.836, 24.725], [5.247, 2.124, 19.918], [2.727, 7.892, 20.534], [3.48, 5.95, 17.88], [9.947, 7.766, 20.791], [6.426, 9.276, 24.672], [8.177, 1.267, 22.899], [4.677, 6.514, 22.906], [2.973, 10.364, 21.129], [9.924, 0.149, 23.198], [4.593, 3.861, 20.678], [6.425, 6.833, 24.724], [9.926, 6.835, 24.723], [4.683, 9.238, 22.712], [4.674, 3.987, 22.716], [2.926, 0.15, 23.197], [1.321, 0.234, 19.234], [9.884, 5.051, 20.912], [1.176, 1.262, 22.914], [4.468, 8.777, 20.612], [4.678, 7.983, 24.297], [9.884, 0.888, 17.135], [2.927, 9.276, 24.666], [8.177, 2.733, 24.293], [3.13, 1.217, 19.527], [2.259, 7.367, 16.942], [8.177, 3.991, 22.711], [6.431, 1.582, 24.722], [8.176, 7.984, 24.298], [9.925, 4.027, 24.668], [6.429, 0.147, 23.196], [3.004, 5.133, 21.032], [6.349, 7.763, 20.896], [6.407, 6.359, 19.469], [8.187, 8.871, 20.662], [8.013, 7.526, 18.965], [1.177, 2.735, 24.301], [4.382, 10.162, 13.001], [2.928, 5.397, 23.202], [9.922, 9.276, 24.67], [9.883, 10.383, 21.017], [1.771, 2.802, 18.642], [4.358, 8.992, 16.734], [4.47, 10.129, 19.095], [6.629, 0.879, 13.192], [3.001, 5.757, 14.581], [6.102, 3.191, 17.096], [10.195, 4.495, 13.343], [8.382, 9.307, 16.808], [4.629, 6.264, 16.414], [0.517, 8.323, 18.661], [4.354, 4.574, 12.709], [4.772, 7.422, 18.859], [6.328, 10.463, 17.235], [6.714, 4.131, 12.952], [10.11, 2.73, 20.099], [9.496, 8.789, 13.042], [0.365, 9.089, 16.048], [8.383, 3.642, 20.344], [2.775, 9.034, 12.98]]}, "structure_after_r2SCAN": {"cell_angstrom": [10.5, 10.5, 30.0], "elements": "O O O O O O O O O O Si O O Si O Si O Si Si Si O O Si O Si Si O O O O O O O O O Si Si Si Si O O O O Si Si Si Si O O O O O O Si O Si Si Si O Si Si O O O Si O O O O O O O O O Hf O O Hf O O O O Hf Hf O Hf Hf O O O O O O O Hf Hf Hf O O O Hf O O O O Hf O O O O O Hf Hf O O O O Hf O O O Hf Hf O O Hf Hf O O O Hf O Hf O O Hf Hf O Hf O Hf O O O Sr O O Sr Sr O Sr O O O O O Sr O Sr O Te Te", "tags": "111111010110011001101100110001111110100000001100101011010100010101000000212212122222111121121111122112211112221212222211212122112222211111212211111111111111111111", "positions_angstrom": [[0.389, 1.881, 14.179], [7.216, 6.298, 12.917], [9.704, 10.045, 11.185], [1.47, 0.536, 10.189], [9.942, 5.729, 11.271], [8.677, 2.217, 12.882], [4.453, 9.65, 7.037], [3.555, 7.856, 14.355], [8.537, 1.467, 6.588], [0.726, 6.833, 13.33], [3.35, 4.394, 11.468], [7.376, 3.233, 5.275], [0.946, 4.693, 7.277], [7.937, 1.264, 14.047], [5.739, 0.022, 10.793], [6.876, 3.673, 9.198], [5.668, 2.308, 6.8], [5.881, 10.133, 12.342], [1.652, 2.122, 10.551], [7.638, 4.477, 6.316], [7.605, 4.629, 10.311], [6.938, 2.137, 9.747], [7.037, 1.801, 6.06], [3.736, 7.984, 9.096], [0.819, 7.459, 16.963], [10.462, 10.32, 9.847], [4.227, 7.091, 6.689], [0.634, 2.072, 6.868], [2.06, 8.692, 7.17], [7.931, 7.212, 10.572], [8.034, 1.612, 18.852], [3.673, 5.451, 10.21], [6.844, 8.814, 12.436], [0.455, 2.521, 11.558], [8.88, 0.005, 14.52], [10.15, 5.696, 7.3], [0.46, 5.498, 12.512], [1.544, 3.213, 7.606], [5.978, 0.838, 9.447], [6.539, 0.26, 5.683], [0.088, 8.867, 9.002], [5.784, 6.479, 8.665], [7.687, 3.846, 7.814], [4.573, 2.698, 7.926], [6.791, 7.303, 11.782], [4.578, 6.731, 9.761], [0.469, 8.68, 7.42], [9.09, 5.178, 6.175], [5.302, 7.232, 11.124], [5.279, 3.87, 8.84], [1.566, 9.83, 13.721], [10.352, 9.984, 6.645], [3.052, 2.801, 11.11], [2.707, 2.288, 17.121], [9.738, 0.863, 8.775], [10.242, 2.689, 12.993], [5.798, 6.813, 7.058], [8.756, 5.853, 10.204], [4.536, 1.378, 8.882], [9.944, 0.983, 7.174], [3.575, 8.362, 7.507], [1.94, 4.97, 12.074], [6.461, 5.6, 6.229], [4.044, 1.453, 17.564], [6.073, 9.755, 6.9], [7.339, 2.353, 15.062], [9.519, 5.755, 8.794], [6.605, 8.215, 6.748], [3.15, 3.108, 7.265], [6.627, 10.364, 8.315], [1.504, 2.949, 9.194], [10.481, 7.232, 6.903], [4.812, 0.678, 22.827], [8.427, 9.556, 18.975], [1.31, 7.4, 24.217], [1.307, 8.654, 22.634], [3.03, 3.801, 16.631], [6.558, 4.815, 23.116], [8.322, 4.43, 18.851], [1.312, 5.928, 22.829], [6.558, 3.44, 24.587], [8.306, 8.656, 22.634], [10.059, 4.817, 23.117], [4.811, 2.148, 24.218], [1.996, 1.254, 16.123], [1.283, 8.554, 20.466], [6.553, 0.084, 19.051], [10.155, 6.316, 16.957], [8.309, 5.931, 22.827], [5.069, 4.29, 18.762], [3.015, 2.106, 20.789], [1.312, 3.402, 22.637], [6.428, 4.518, 20.967], [6.642, 9.732, 20.906], [0.502, 0.273, 15.349], [9.982, 0.413, 19.022], [1.479, 3.529, 20.316], [3.061, 1.0, 24.644], [3.059, 3.441, 24.595], [1.372, 4.996, 18.931], [10.05, 5.958, 19.028], [10.054, 1.002, 24.644], [3.061, 6.252, 24.645], [5.404, 1.624, 19.778], [2.85, 7.355, 20.393], [3.594, 5.501, 17.818], [10.086, 7.209, 20.69], [6.559, 8.692, 24.592], [8.31, 0.683, 22.818], [4.809, 5.93, 22.825], [3.111, 9.81, 21.037], [10.057, -0.434, 23.118], [4.719, 3.329, 20.592], [6.558, 6.249, 24.644], [10.059, 6.251, 24.643], [4.815, 8.655, 22.632], [4.806, 3.403, 22.636], [3.059, -0.434, 23.117], [1.444, -0.267, 19.162], [10.028, 4.504, 20.818], [1.308, 0.678, 22.834], [4.598, 8.238, 20.53], [4.811, 7.4, 24.216], [9.967, 0.393, 17.073], [3.06, 8.693, 24.586], [8.309, 2.15, 24.213], [3.245, 0.684, 19.43], [2.347, 6.912, 16.846], [8.309, 3.408, 22.631], [6.564, 0.999, 24.641], [8.308, 7.4, 24.218], [10.058, 3.443, 24.588], [6.562, -0.437, 23.116], [3.135, 4.59, 20.948], [6.485, 7.202, 20.831], [6.535, 5.82, 19.399], [8.322, 8.302, 20.585], [8.137, 6.973, 18.886], [1.309, 2.151, 24.221], [4.382, 9.974, 12.961], [3.06, 4.813, 23.121], [10.054, 8.693, 24.589], [9.998, 9.819, 20.933], [1.928, 2.334, 18.569], [4.49, 8.551, 16.654], [4.616, 9.605, 19.014], [6.617, 0.758, 13.204], [3.033, 5.467, 14.574], [6.22, 2.612, 17.108], [10.258, 4.288, 13.358], [8.479, 8.816, 16.692], [4.715, 5.89, 16.334], [0.606, 7.853, 18.564], [4.442, 4.473, 12.63], [4.914, 6.915, 18.796], [6.464, 10.036, 17.145], [6.794, 4.005, 13.04], [10.258, 2.186, 20.018], [9.544, 8.584, 12.879], [0.453, 8.677, 15.959], [8.538, 3.097, 20.268], [2.854, 8.761, 12.922]]}, "run_times": ["melt and quench of 2 cells with the learned potential PET-MAD, 64 runs (162 atoms): 2,706 to 5,179 s each on 4 vCPUs (AMD EPYC, Intel Xeon).", "r²SCAN relaxation, 128 runs (162 atoms): 121 to 1,333 s each on 16 vCPUs (AMD EPYC, Intel Xeon).", "HSE06 single point, 4 runs (162 atoms): 609 to 1,243 s each on 16 vCPUs (AMD EPYC, Intel Xeon)."]}